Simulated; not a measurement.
{"formula": "Sr2SmPaO6", "space_group": "P2_1/c", "property": "band gap", "method": {"name": "HSE06, without phonons or spin–orbit coupling, but for the values that name the coupling", "program": "our DFT code", "known_error": "In our three tests on gaps that end in an empty f level, HSE06 without spin–orbit coupling lay 0 to 1.1 eV above the measured optical gap."}, "notes": ["Real 4f levels can lie within the gap, and absorb light below it.", "Coordinates of k are in the reciprocal axes of the conventional cell.", "The remaining notes are on the crystal's structure and ground state.", "Few compounds of Pa have been made, so a missing competing phase is likelier than usual.", "Sm is calculated as trivalent, with its 4f electrons held in the core, so their moment and levels are left out. Its PAW file is pslibrary's, regenerated with an added f projector that was set by agreement with VASP.", "Sm's empty 4f level may really lie below the conduction band, and narrow the gap.", "The ground state's values with spin–orbit coupling are our DFT code's without it, plus the changes that VASP finds in r²SCAN, since our DFT code can't add it with our PAW files that hold 4f electrons in the core."], "caution": "The crystal's structure or ground state is in some doubt; see the notes after the results.", "values": {"band_gap_eV": 5.42, "gap_type": "indirect", "valence_top_at": "Γ", "conduction_bottom_at": "zone-boundary point k = (0.5, 0, 0)", "least_direct_gap_eV": 5.55, "least_direct_gap_at": "zone-boundary point k = (0.5, 0.5, −0.5)", "band_gap_with_spin_orbit_eV": 5.07, "least_direct_gap_with_spin_orbit_eV": 5.19}, "structure": {"cell": {"a": 6.016, "b": 6.182, "c": 10.493, "beta": 124.9}, "sites": [["Sr", "4e", 0.2354, 0.0472, 0.7487], ["Sm", "2a", 0, 0, 0], ["Pa", "2d", 0.5, 0, 0.5], ["O", "4e", 0.1525, 0.192, 0.4442], ["O", "4e", 0.2467, 0.7105, 0.4375], ["O", "4e", 0.3692, 0.0469, 0.2591]], "relaxed_in": "r²SCAN", "starting_structure": "a calculated one from the Alexandria database"}, "ground_state": {"method": "r²SCAN", "program": "our DFT code", "energy_above_hull_meV_per_atom": 0, "band_gap_eV": 3.84, "band_gap_with_spin_orbit_eV": 3.49, "magnetic_order_without_4f_moments": "none"}, "notes_on_the_results": {"notes": ["The gap with spin–orbit coupling is HSE06's, less the 0.35 eV that the coupling takes from the gap in VASP's r²SCAN on this structure. That is only an estimate, and may be too wide, since VASP's band edges weren't searched for. The least direct gap with it is estimated in the same way. The coupling can't be added in our DFT code, since our PAW files with 4f electrons in the core are only scalar-relativistic.", "The remaining notes are on the crystal's structure and ground state.", "The ground state's band edges weren't searched for again with spin–orbit coupling, so its gap with that may be too wide."]}, "run_times": {"this_property": ["Our DFT code, HSE06 single point with band energies (20 atoms, 18 k-points, bands at 8 k-points): 3.3 min on 16 vCPUs (Intel Xeon)."]}}